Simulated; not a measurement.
{"formula": "YTiSi2O7", "space_group": "C2", "property": "magnetic ground state among collinear orders", "method": {"name": "r²SCAN+U (U = 1.4 eV on Ti)", "program": "dft", "known_error": "On oxides and halides with a U in our tests, it told rightly whether a magnet has a net moment or is an antiferromagnet in 158 of 184, missed measured ordered moments by 0.3 μB on average, and gave an order to 10 of 11 that really have none. Its competing phases and elements may have used one too. Put on one zero, their energies agreed within 0.13 meV per atom in nine of ten, but about one magnetic run in fifty ended in another state."}, "notes": ["The moments are spins alone, and a site's is that within a sphere whose radius is about 0.4 of its atom's shortest bond.", "A U can give moments to a compound with one d electron that really has none, as it does the metal SrVO₃, and VO₂, whose ions really pair."], "caution": "Some of these results are doubtful; see the notes after them.", "values": {"magnetic_order": "ferromagnetic", "kind_of_order_is_decided_in_this_method": false, "net_moment_μB_per_formula_unit": 1.0, "magnetisation_T": 0.089, "site_moments_μB": {"Ti": 0.72}, "list_of_orders": [{"order": "parallel spins", "energy_meV_per_magnetic_atom": 0}, {"order": "spins opposed in all of the Ti–Ti pairs at 4.64 Å and none at 5.44 Å", "energy_meV_per_magnetic_atom": 0.1}, {"order": "spins opposed in all of the Ti–Ti pairs at 4.64 Å and half at 5.44 Å", "energy_meV_per_magnetic_atom": 0.1}, {"order": "spins opposed in none of the Ti–Ti pairs at 4.64 Å and half at 5.44 Å", "energy_meV_per_magnetic_atom": 0.2}]}, "structure": {"cell": {"a": 6.653, "b": 8.604, "c": 4.641, "beta": 100.57}, "sites": [["Y", "2a", 0, 0, 0], ["Ti", "2a", 0, 0.614, 0], ["Si", "4c", 0.2206, 0.293, 0.4142], ["O", "2b", 0, 0.2433, 0.5], ["O", "4c", 0.1187, 0.8003, 0.2797], ["O", "4c", 0.2104, 0.453, 0.228], ["O", "4c", 0.2354, 0.6463, 0.791]], "relaxed_in": "r²SCAN+U (U = 1.4 eV on Ti)", "starting_structure": "a calculated one from the Alexandria database"}, "ground_state": {"method": "r²SCAN+U", "program": "dft", "energy_above_hull_meV_per_atom": 0}, "notes_on_the_results": {"notes": ["By their coarse meshes of k-points, the list's energies can be several meV off.", "The lowest orders that were compared lie within 1 meV per magnetic atom of each other, so in this method the crystal would order only below about 10 K, if at all, unless other pairs of spins couple more strongly.", "The magnetic order is undecided, since the lowest states are too close to rank with confidence. One of them has opposed spins and no net moment, and the values are for another.", "This is the lowest state found from seven collinear starts. The list's distances and energies, per Ti, are from rougher runs with fewer k-points, on the structure relaxed from parallel spins. With the full k-points, and relaxed only where that promised a gain, the best other state lies 0.1 meV per Ti higher. The gap depends on the order: in r²SCAN+U and on the same k-points, another state, with opposed spins and no net moment, has a gap that is 0.08 eV wider. The list leaves out further states, from +0.2 up.", "The electrons with a U may settle in several states, and this is the lowest that a search found in this cell."]}}